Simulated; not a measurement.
{"formula": "FeP3", "space_group": "Im-3", "property": "electric field gradients and quadrupole couplings", "method": {"name": "r²SCAN", "program": "dft", "known_error": "In our tests on 74 crystals, none a known magnet or with a U, 83 quadrupole couplings lay typically 10% from the measured ones, but small ones can be far off, and in four salts with nearly degenerate d orbitals Fe's Mössbauer splittings were mostly 1.6 to 3 times too large."}, "notes": ["The gradients are for atoms at rest. Vzz is the tensor's principal value of largest size.", "The gradients are those of the magnetic state, whose order, uneven filling of the orbitals or slight distortion can give a site a gradient or an asymmetry that the structure's symmetry forbids. Where it makes a site's atoms differ, the largest is given.", "The remaining notes are on the crystal's structure and ground state.", "r²SCAN puts the magnetic metals Cr, Fe and Co too low in energy beside many of their compounds, so one that has been made can seem unstable, most of all where that element is among its competing phases.", "r²SCAN can give a metal moments that are too large, or that the real one lacks, and can choose the wrong order."], "caution": "Some of these results are doubtful; see the notes after them.", "values": {"sites": {"Fe": {"Vzz_1e21_V_per_m2": 7.77, "asymmetry": 0.0, "Vzz_axis": "along ⟨111⟩"}, "P": {"Vzz_1e21_V_per_m2": -5.78, "asymmetry": 0.78}}}, "structure": {"cell": {"a": 7.783}, "sites": [["Fe", "8c", 0.25, 0.25, 0.25], ["P", "24g", 0, 0.1448, 0.3517]], "relaxed_in": "r²SCAN", "starting_structure": "a guess, made by putting other elements into another crystal's structure, and relaxing or resizing it with learned potentials"}, "ground_state": {"method": "r²SCAN", "program": "dft", "energy_above_hull_meV_per_atom": 96, "magnetic_order": "ferromagnetic"}, "notes_on_the_results": {"notes": ["Among the atoms of Fe, Vzz lies along 4 different directions.", "By Löwdin's projections, Fe's d orbitals hold 6.94 electrons, and dxy + dx²−y² − (dxz + dyz)/2 − dz² is +0.27, with z along the axis of Vzz. These counts move charge from anions to cations, so they compare only between sites with like neighbours, and to about 0.03 electron. A positive imbalance makes Vzz more positive, but uneven p orbitals, which aren't counted, often outweigh it.", "At P, a coarser mesh of k-points may change the gradient by up to a quarter, or by 0.04 × 10²¹ V/m² where it is small.", "The remaining notes are on the crystal's structure and ground state.", "Another structure of this formula, one built by analogy with a form of RuP₃, in space group P-1, lies 68 meV per atom below the crystal."]}, "run_times": {"this_property": ["r²SCAN single point with electric field gradients, 2 runs (16 atoms, spin-polarised): 27 s (8×8×8 k-mesh) and 46 s (864 k-points) on 16 vCPUs (Intel Xeon).", "r²SCAN single point (16 atoms, 8×8×8 k-mesh, spin-polarised): 73 s on 16 vCPUs (Intel Xeon).", "Together these used 39 vCPU-minutes."]}}